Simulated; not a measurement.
{"formula": "K2NaVI6", "space_group": "R-3", "property": "refractive index and optical absorption", "method": {"name": "r²SCAN+U+rVV10 by independent particles, moved to HSE06's gap, without excitons, local fields, phonons or spin–orbit coupling", "program": "dft", "known_error": "We have no test on magnets, and in our tests on 54 other crystals with direct gaps over 1.2 eV, it missed the refractive index measured below the gap by 3% on average."}, "notes": ["In a magnet one shift for all transitions is crude, and those within an ion's own shell, which colour many such crystals, are missing. If p, d or f levels of I form a band edge, spin–orbit coupling mixes them, which can brighten a weak or forbidden transition, though not one that parity forbids, and can shrink the spread between polarisations.", "HSE06 can hold up moments and open a false gap in a compound that is really a metal, as many with one d electron or a mixed valence are.", "The onsets share the error of HSE06's gap. In our tests on 44 magnetic insulators of 3d metals, HSE06 missed the measured gap, mostly an edge of absorption, by 0.7 eV on average, and was usually too wide.", "The remaining notes are on the crystal's structure and ground state.", "In our tests on five chlorides and bromides, the gap in r²SCAN with a U was up to 1.5 eV too narrow.", "With spin–orbit coupling a gap in r²SCAN+U+rVV10 is usually too narrow, so it needn't be nearer the real one than the gap without.", "r²SCAN+U+rVV10 can choose the wrong magnetic order, or give one to a crystal that really has none."], "caution": "Some of these results are doubtful; see the notes after them.", "structure": {"cell": {"a": 8.306, "c": 19.033}, "sites": [["K", "6c", 0, 0, 0.2597], ["Na", "3a", 0, 0, 0], ["V", "3b", 0, 0, 0.5], ["I", "18f", 0.0283, 0.4301, 0.2492]], "relaxed_in": "r²SCAN+U+rVV10 (U = 1 eV on V)", "starting_structure": "a calculated one from the Alexandria database"}, "values": {"refractive_index_at_long_wavelengths": 2.04, "electronic_permittivity": 4.14, "refractive_index_at_589_nm": 2.18, "refractive_index_at_589_nm_by_polarisation": {"across c": 2.28, "along c": 2.02}, "birefringence_at_long_wavelengths": 0.028, "birefringence_at_589_nm": 0.257, "abbe_number": null, "onset_of_direct_absorption_at_1_per_μm_eV": 1.86, "onset_above_band_gap_eV": 0.07, "onset_of_direct_absorption_at_10_per_μm_eV": 3.2, "direct_absorption_at_589_nm_per_μm": 6.8, "efficiency_of_an_ideal_solar_cell_0.5_μm_thick_by_direct_absorption_percent": 24.6}, "ground_state": {"method": "r²SCAN+U+rVV10", "program": "dft", "energy_above_hull_meV_per_atom": 49, "magnetic_order": "ferromagnetic", "kind_of_order_is_decided_in_this_method": false}, "notes_on_the_results": {"notes": ["Every transition is moved up by 0.83 eV, which makes the least direct gap 1.79 eV, as in HSE06. That is also its band gap.", "The transition across r²SCAN+U+rVV10's least direct gap, at Γ, is weak: its Kane energy 2|p|²/m is 0.19 eV, as a mean over polarisations (0.00 across c and 0.57 along c). The first transition at that point whose mean Kane energy is 1 eV or more lies 1.77 eV higher.", "Some polarisation reaches 1 per μm at 1.80 eV, and at 1.99 eV all of them do, a spread of 0.18 eV. By axis, it is first reached at 1.99 eV across c and 1.80 eV along c.", "Up to 9 eV, the mean ε₂, smoothed by 0.1 eV, has 5 peaks, of which the lowest in energy and the most prominent are 1.2 at 2.1 eV, 3.0 at 3.4 eV, 2.8 at 5.1 eV and 6.5 at 8.4 eV.", "Light of 589 nm lies above the direct gap, so the index there is the real part of a complex one, which we haven't tested and which can change fast with the wavelength. The mean index doesn't rise from 656 nm to 486, where it is 2.31 and 2.10, so it has no Abbe number.", "Sunlight (AM1.5G) offers 19.9 mA/cm² above the band gap of 1.79 eV, of which a film 500 nm thick on a mirror, with no reflection at its front, absorbs 18.0. With only the radiative loss of a perfect absorber with that gap, a film's efficiency would be 24.6%.", "Spin–orbit coupling, which is left out, narrows the band gap by an estimated 0.21 eV, and may move the onsets by as much. The absorption at 589 nm could then be much stronger.", "The remaining notes are on the crystal's structure and ground state.", "The magnetic order is undecided, since the lowest states are too close to rank with confidence. The spins lie 8.0 Å or more apart and hardly couple, so they would be paramagnetic at all but the lowest temperatures.", "The gap depends on the order: in r²SCAN+U+rVV10 and on the same k-points, another state, with opposed spins and no net moment, has a gap that is 0.07 eV wider."]}, "run_times": {"this_property": ["HSE06 single point with band energies (10 atoms, 3×3×3 k-mesh, bands at 3 k-points, spin-polarised): 55 s on 16 vCPUs (Intel Xeon).", "r²SCAN+U+rVV10 single point with independent-particle optics (10 atoms, 128 k-points, 141 bands, k·p interpolation between the k-points, spin-polarised): 45 s on 16 vCPUs (Intel Xeon).", "r²SCAN+U+rVV10 single point with independent-particle optics (10 atoms, 128 k-points, 1 k-point for the optics, 23 empty bands, spin-polarised): 56 s on 16 vCPUs (Intel Xeon).", "Together these used 42 vCPU-minutes."]}}